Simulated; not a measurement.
{"formula": "Ag6VF12", "space_group": "R-3", "property": "altermagnetism and spin splitting", "method": {"name": "r²SCAN", "program": "dft", "known_error": "Its classing of a given order agreed with a second analysis for all 137 antiferromagnets in our tests, so it is as sure as the calculated order and structure."}, "notes": ["In the calculated order, spins are opposed in all of the V–V pairs at 6.65 Å and in none at 8.70 Å. The real crystal's pattern can be another.", "The remaining notes are on the crystal's structure and ground state.", "r²SCAN can choose the wrong magnetic order, or give one to a crystal that really has none."], "caution": "The crystal's structure or ground state is in some doubt; see the notes after the results.", "structure": {"cell": {"a": 10.059, "c": 9.726}, "sites": [["Ag", "18f", 0.0363, 0.2471, 0.6485], ["V", "3a", 0, 0, 0], ["F", "18f", 0.0169, 0.2276, 0.3947], ["F", "18f", 0.0501, 0.1683, 0.8949]], "relaxed_in": "r²SCAN", "starting_structure": "a calculated one from the Alexandria database"}, "values": {"is_altermagnet": false, "largest_spin_moment_within_a_sphere_μB": 0.44}, "ground_state": {"method": "r²SCAN", "program": "dft", "energy_above_hull_meV_per_atom": 17, "magnetic_order": "antiferromagnetic"}, "notes_on_the_results": {"notes": ["It isn't an altermagnet, since a translation takes one spin's atoms to the other's, which makes the two spins' bands the same at every k-point. None of the orders that were searched is one.", "The remaining notes are on the crystal's structure and ground state.", "Without a U, the gap in r²SCAN of a compound with moments on an open d shell can be several times too narrow."]}}